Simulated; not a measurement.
{"formula": "CaPdNpSe3", "space_group": "P2_1/m", "property": "plasma frequency and Fermi velocity", "method": {"name": "r²SCAN", "program": "The DFT code and BoltzTraP2 26.3.1", "known_error": "In our tests on 28 metals, its plasma frequencies missed the measured ones by 13% in the median and were mostly too high, most of all in the magnets Fe and FeSn, at 1.7 and 2.6 times the measured."}, "notes": ["BoltzTraP2 interpolated the bands from 511 irreducible k-points. The sums over the Fermi surface are at 300 K, without spin–orbit coupling. The plasma frequency is Drude's, unscreened. All electrons are taken to have one mean free path λ, which isn't calculated. Correlations that make electrons heavier are left out.", "In reality an actinide's 5f bands are much changed by spin–orbit coupling and by correlation, which are left out, so these figures are only a rough guide wherever those bands reach the Fermi level.", "These are the figures of the magnetic order that is given, and can change much with that order.", "The remaining notes are on the crystal's structure and ground state.", "A partly filled 5f shell has several states in r²SCAN, and a calculation can end in one that is up to 0.1 eV per atom above the lowest, with another gap and another ranking of the magnetic orders. In our tests, r²SCAN's volumes for metals with moments on uranium, plutonium or americium ran from 6% too small to 15% too large.", "The ground state's moments on neptunium are the spins alone, without the orbital moments that spin–orbit coupling brings. The real moments on neptunium, and their order, may be quite different, and in many such metals they vanish.", "DFT can miss strong correlation in the 5f bands of neptunium, so the real states at the Fermi level may be quite different.", "r²SCAN can give a metal moments that are too large, or that the real one lacks, and can choose the wrong order."], "caution": "Some of these results are doubtful; see the notes after them.", "structure": {"cell": {"a": 8.361, "b": 4.075, "c": 9.096, "beta": 106.02}, "sites": [["Ca", "2e", 0.1945, 0.25, 0.222], ["Pd", "2e", 0.1034, 0.25, 0.5295], ["Np", "2e", 0.6905, 0.25, 0.183], ["Se", "2e", 0.0824, 0.25, 0.8593], ["Se", "2e", 0.5703, 0.25, 0.8464], ["Se", "2e", 0.7334, 0.25, 0.499]], "relaxed_in": "r²SCAN", "starting_structure": "a calculated one from the Alexandria database"}, "values": {"plasma_frequency_eV": 1.48, "rms_fermi_velocity_1e5_m_per_s": 3.04, "resistivity_times_mean_free_path_1e-16_ohm_m2": 86.8, "lowest_plasma_frequency_eV": 0.3, "highest_plasma_frequency_eV": 2.48, "resistivity_times_mean_free_path_along_best_axis_1e-16_ohm_m2": 33.5, "resistivity_times_mean_free_path_along_worst_axis_1e-16_ohm_m2": null, "spin_polarisation_of_current_percent": 1}, "ground_state": {"method": "r²SCAN", "program": "dft", "energy_above_hull_meV_per_atom": 83, "magnetic_order": "ferromagnetic", "kind_of_order_is_decided_in_this_method": false}, "notes_on_the_results": {"notes": ["The plasma frequency is 2.48 eV along b, 0.56 normal to the ab plane and 0.30 along a, with a root mean square of 1.48.", "The resistivity times λ is 33.5 × 10⁻¹⁶ Ω m² along b, 256 at 5° from c and 1200 at 5° from the normal to the bc plane, with a harmonic mean of 86.8. A product of over 999 isn't given as a value, since it is only rough, and the k-mesh's noise can make it far too low.", "The mean plasma frequency is 1.05 eV for the majority spin and 1.04 eV for the minority spin, which add in squares. In these sums the two spins have 0.20 and 0.03 states per eV and atom, with root-mean-square velocities of 2.30 and 6.23 × 10⁵ m/s. With one relaxation time, the current's spin polarisation is 1%, in favour of the majority spin.", "Its free electrons move almost only along one direction. Such a metal often opens a gap by a Peierls distortion, which needs a larger cell or less symmetry than the relaxation allows.", "The remaining notes are on the crystal's structure and ground state.", "The magnetic order is undecided, since a further order might lie lower by a rougher run, and the search that included it couldn't be completed.", "Spin–orbit coupling takes the ground state's density of states at the Fermi level from 0.24 to 0.50 per eV per atom. So large a change may come from a sharp peak, and is then unreliable."]}, "run_times": {"this_property": ["r²SCAN single point with band energies, 5 runs (12 atoms, 300 k-points, spin-polarised): from 1.7 min (bands at 511 k-points) to 8.3 min (bands at 190 k-points) on 16 vCPUs, summing to 19 min.", "BoltzTraP2, band interpolation and Boltzmann transport, 3 runs (12 atoms): from 3 s (9 bands, 72 irreducible k-points) to 5 s (10 bands, 511 irreducible k-points) on 4 vCPUs (Intel Xeon), summing to 11 s.", "Together these used 5.2 vCPU-hours."]}}